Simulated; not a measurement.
{"subject": "InGaZnO₄ with As on 11.1% of the Ga sites (1.4×10²¹ cm⁻³)", "series": ["Dopants on 11.1% of the Ga sites of InGaZnO₄ (1.4×10²¹ cm⁻³)", "As on Ga in InGaZnO₄"], "host": {"name": "InGaZnO₄", "space_group": "R3m", "conventional_vectors_ang": {"a": [-1.655, 2.867, 0.0], "b": [3.311, 0.0, 0.0], "c": [0.0, 0.0, -25.765]}, "about": "Its lattice was relaxed beforehand in our DFT code, with r²SCAN. It's a crystal with its Ga and Zn in separate layers. Real IGZO has those mixed, and in transistors is mostly amorphous.", "conduction_edge_at": "Γ", "valence_edge_at": "0.33 of the way from Γ to Z"}, "cell": {"about": "One neutral dopant in a periodic cell with the undoped lattice, so the dopants form an ordered array, all of them substitutional, with no pairs, clusters or compensating defects. It doesn't show whether so much can be dissolved, or how much of it would be active in a real sample. In particular, one neutral dopant can't form a negative DX centre by taking another's electron.", "formula": "Zn9In9Ga8O36As", "nearest_dopants_apart_ang": 9.9, "vectors_ang": [[-4.966, 8.601, 0.0], [9.932, 0.0, 0.0], [4.966, -0.956, -8.588]]}, "structure": {"method": "r²SCAN in VASP 6.6.1 (our patched build), on a k-mesh of 3×3×3, through Γ, with our own optimiser. PBEsol first relaxed 6 starts with no symmetry in a cell of 63 atoms: the dopant on its site, with its neighbours moved out or in, with a bond broken in either of two ways, and shaken. r²SCAN then relaxed the lowest few there, each with the symmetry that it nearly had, and the best once more with no symmetry and a bond stretched. That search was repeated in a cell of 28 atoms, where free electrons cost more, and its best form, if new, was tried too. A form with less symmetry is taken only if it's lower by about 0.03 eV. In r²SCAN, a dopant whose valence differs from the replaced atom's began with a moment, and unless one is given lost it, or was lower without it. A hybrid's own relaxation, which wasn't run, might trap a carrier that this leaves free.", "known_error": "The search can miss a lower form for a dopant with two or more spare electrons. ", "site": "Ga site, beside 5 O", "point_group": "m", "dopant's_move_ang": 0.03, "bonds_ang": ["O 2.007", "O 2.020", "O 2.020", "O 2.057", "O 2.060"], "the_replaced_atom's_bonds_ang": ["O 1.911", "O 1.911", "O 1.911", "O 1.954", "O 1.971"], "atoms_near_the_dopant_ang": ["As 0.000 0.000 0.000", "O 0.000 -2.007 0.000", "O -1.751 1.006 -0.003", "O 1.751 1.006 -0.003", "O 0.000 -0.003 2.057", "O 0.000 -0.004 -2.060", "Zn -1.688 0.973 -2.522", "Zn 1.688 0.973 -2.522", "Zn 0.000 -1.952 -2.531", "Ga -1.665 2.894 0.032", "Ga 1.665 2.894 0.032", "Ga 1.675 -2.890 0.031", "Ga -1.675 -2.890 0.031", "Ga 3.342 -0.009 0.034", "Ga -3.342 -0.009 0.034", "In -1.662 0.958 3.085", "In 1.662 0.958 3.085", "In 0.000 -1.923 3.091", "O 0.000 3.823 0.008", "O 3.315 -1.916 0.014", "O -3.315 -1.916 0.014", "O 3.316 -0.011 -1.948", "O -3.316 -0.011 -1.948", "O 1.662 -2.873 -1.944", "O -1.662 -2.873 -1.944", "O -1.654 2.876 -1.948", "O 1.654 2.876 -1.948", "O -1.645 2.865 1.986", "O 1.645 2.865 1.986", "O 1.655 -2.862 1.986", "O -1.656 -2.862 1.986", "O 3.310 -0.006 1.989", "O -3.310 -0.006 1.989"], "other_forms": [{"energy_over_it_eV": 0.11, "site": "Ga site, beside 5 O", "point_group": "1", "keeps_the_site's_symmetry": false, "dopant's_move_ang": 0.23, "bonds_ang": ["O 1.820", "O 1.821", "O 2.002", "O 2.005", "O 3.131"]}], "notes": ["This cell's shape keeps only a mirror of the crystal's symmetry.", "Another site or form lies close, and the other methods might prefer it."]}, "lattice_strain": {"method": "r²SCAN in VASP 6.6.1 (our patched build): the doped cell's stress, less the undoped cell's and corrected for the plane waves' cutoff and the forces left on its atoms, over the host's stiffness. This is the strain that would free the cell, to first order, averaged over the dopant's orientations. It includes the free carriers' own effect. The bands below are at the undoped lattice, and the gap's further change is the undoped host's under this strain, in r²SCAN.", "known_error": "Against measured lattices, for 17 dopants in Si, Ge, diamond, GaAs, GaSb and two oxides, the median error in the strain over the dopants' density was 0.25 Å³, or 9%, with every sign right, which passed our check. In those oxides, Nb's in SrTiO₃ was 1% too large, and Sn's in In₂O₃ 37% too small. It has no layered host.", "mean_linear_strain_percent": 0.348, "by_axis_percent": {"across c": 0.412, "along c": 0.22}, "linear_strain_over_the_dopants'_density_ang3": 2.55, "gap's_further_change_eV": -0.037}, "bands": {"method": "Each method is a self-consistent run in VASP 6.6.1 (our patched build) on the structure above, with a Gaussian smearing of 0.08 eV and no spin–orbit coupling. Our own script unfolds its orbitals by projecting them on the host's Bloch states. A doped cell's band edge is where most of the weight of the host's edge state has gone, so the dopant's own states may lie in the gap beyond it. Where the dopant splits degenerate states, an edge or valley is the mean of those that fold onto one k-point of the cell. Changes are from the same cell with no dopant, and an edge's own shift is against the mean potential at the cores of the host's atoms beyond the dopant's neighbours. A share on an atom is that of the weight within all the atoms' spheres. Carriers count as free where over half of their orbital (or 35%, if that gives a whole number of them) lies on the host's few states nearest the edge, or nearly all on its nearest dozen, and the edge itself holds some. Two filled orbitals that share one such state evenly count as one. The plane waves reach 430 eV, with the PAW files As_GW, Ga_d_GW, In_d_GW, O_GW and Zn_GW. Levels are from the doped cell's valence edge, and their ranges are over the k-points that were run. The dopant's own are the states with over a quarter of their weight on it, within the energies that were looked at. For these levels, an edge that isn't well defined is taken as the undoped cell's, aligned by the potential at the cores, or, in a cell with no free carriers or partly filled band, as its lowest empty level, if that is higher.", "known_error": "Which of a dopant's carriers are bound, and its own levels, weren't checked against measurements, and one dopant in a cell can't be a mixture of charge states. Mo on 6.25% of In₂O₃'s In sites has no free electrons here in HSE06, though measured Mo-doped films have 2 to 5×10²⁰ cm⁻³. In our tests on F in ZnO and Al in Si, a cutoff of 620 eV with finer grids moved the meta-GGAs' change of gap, Fermi level and mass by at most 1%. For Al in 54 atoms of Si, a finer k-mesh moved HSE06's by 3%, 1% and under 1%. The array's shape matters. For 147 dopants in two shapes of cell, scaled to one concentration, r²SCAN's change of gap differed by a median of 0.012 eV (28% of it), and for one in ten by over 0.04 eV, or more than its own size. ", "HSE06, a screened hybrid": {"k_mesh": "2×2×2, shifted off Γ", "spin": "It was run without spin.", "outcome": "It gives no free carriers.", "undoped_gap_eV": 2.995, "conduction_edge": {"note": "It isn't well defined, since the dopant spreads its weight over levels that lie well apart.", "split_between": [{"shift_eV": -1.624, "weight_percent": 34}, {"shift_eV": 0.551, "weight_percent": 65}]}, "valence_edge": {"shift_eV": -0.01, "weight_kept_percent": 99, "on_the_dopant_percent": 0.1}, "gap_between_the_cell's_filled_and_empty_bands_at_the_k_points_run_eV": 1.799, "conduction_band_at_the_level_that_one_electron_for_each_dopant_would_reach": {"slope_over_the_undoped_band's": 0.91, "with_only_the_seven_nearest_put_down_to_the_array": 0.9, "with_the_array's_own_slowing": 0.77, "weight_kept_percent": 83, "on_the_dopant_percent": 2.8, "mostly_in_its_shell": "s", "on_the_replaced_atom_when_undoped_percent": 1.8}, "impurity_bands_in_the_gap": [{"range_at_its_few_k_points_eV": [1.38, 1.76], "on_the_dopant_percent": 25, "on_its_neighbours_percent": 56, "can_hold_electrons": 2}], "energies_looked_at_eV": [-1.2, 7.1], "notes": ["Its k-mesh is too coarse to give a wide band's mean level or filling, and may part one such band into several entries."]}, "r²SCAN, a meta-GGA": {"k_mesh": "5×5×5, through Γ", "spin": "It was run without spin.", "outcome": "It gives no free carriers.", "undoped_gap_eV": 1.749, "conduction_edge": {"note": "It isn't well defined, since the dopant spreads its weight over levels that lie well apart.", "split_between": [{"shift_eV": -0.981, "weight_percent": 47}, {"shift_eV": 0.651, "weight_percent": 52}]}, "valence_edge": {"shift_eV": -0.01, "weight_kept_percent": 99, "on_the_dopant_percent": 0.1}, "gap_between_the_cell's_filled_and_empty_bands_at_the_k_points_run_eV": 1.134, "conduction_band_at_the_level_that_one_electron_for_each_dopant_would_reach": {"slope_over_the_undoped_band's": 0.91, "with_only_the_seven_nearest_put_down_to_the_array": 0.89, "with_the_array's_own_slowing": 0.76, "weight_kept_percent": 81, "on_the_dopant_percent": 3.0, "mostly_in_its_shell": "s", "on_the_replaced_atom_when_undoped_percent": 1.8}, "impurity_bands_in_the_gap": [{"mean_eV": 1.18, "range_eV": [0.78, 1.28], "filled_percent": 100, "on_the_dopant_percent": 23, "on_its_neighbours_percent": 54, "can_hold_electrons": 2}], "dopant's_own_levels": [{"shell": "p", "lies": "in the conduction band", "mean_eV": 4.43, "range_eV": [4.28, 4.73], "filled_percent": 0, "on_the_dopant_percent": 33}], "energies_looked_at_eV": [-1.2, 5.9]}, "TASK, a meta-GGA made for band gaps": {"k_mesh": "5×5×5, through Γ", "spin": "It was run without spin.", "outcome": "It gives no free carriers.", "undoped_gap_eV": 2.672, "conduction_edge": {"note": "It isn't well defined, since the dopant spreads its weight over levels that lie well apart.", "split_between": [{"shift_eV": -1.572, "weight_percent": 31}, {"shift_eV": 0.503, "weight_percent": 67}]}, "valence_edge": {"shift_eV": -0.004, "weight_kept_percent": 99, "on_the_dopant_percent": 0.1}, "gap_between_the_cell's_filled_and_empty_bands_at_the_k_points_run_eV": 1.733, "conduction_band_at_the_level_that_one_electron_for_each_dopant_would_reach": {"slope_over_the_undoped_band's": 0.9, "with_only_the_seven_nearest_put_down_to_the_array": 0.89, "with_the_array's_own_slowing": 0.76, "weight_kept_percent": 83, "on_the_dopant_percent": 3.2, "mostly_in_its_shell": "p", "on_the_replaced_atom_when_undoped_percent": 2.1}, "impurity_bands_in_the_gap": [{"mean_eV": 1.37, "range_eV": [1.1, 1.44], "filled_percent": 100, "on_the_dopant_percent": 25, "on_its_neighbours_percent": 57, "can_hold_electrons": 2}], "dopant's_own_levels": [{"shell": "p", "lies": "in the conduction band", "mean_eV": 5.07, "range_eV": [4.88, 5.4], "filled_percent": 0, "on_the_dopant_percent": 36}], "energies_looked_at_eV": [-1.2, 6.7]}, "LAK, a meta-GGA made for gaps and bonding": {"k_mesh": "5×5×5, through Γ", "spin": "It was run without spin.", "outcome": "It gives no free carriers.", "undoped_gap_eV": 1.981, "conduction_edge": {"note": "It isn't well defined, since the dopant spreads its weight over levels that lie well apart.", "split_between": [{"shift_eV": -1.068, "weight_percent": 44}, {"shift_eV": 0.628, "weight_percent": 55}]}, "valence_edge": {"shift_eV": -0.01, "weight_kept_percent": 99, "on_the_dopant_percent": 0.1}, "gap_between_the_cell's_filled_and_empty_bands_at_the_k_points_run_eV": 1.234, "conduction_band_at_the_level_that_one_electron_for_each_dopant_would_reach": {"slope_over_the_undoped_band's": 0.91, "with_only_the_seven_nearest_put_down_to_the_array": 0.89, "with_the_array's_own_slowing": 0.75, "weight_kept_percent": 81, "on_the_dopant_percent": 3.1, "mostly_in_its_shell": "s", "on_the_replaced_atom_when_undoped_percent": 1.9}, "impurity_bands_in_the_gap": [{"mean_eV": 1.29, "range_eV": [0.92, 1.39], "filled_percent": 100, "on_the_dopant_percent": 24, "on_its_neighbours_percent": 55, "can_hold_electrons": 2}], "dopant's_own_levels": [{"shell": "p", "lies": "in the conduction band", "mean_eV": 4.64, "range_eV": [4.44, 4.95], "filled_percent": 0, "on_the_dopant_percent": 34}], "energies_looked_at_eV": [-1.2, 6.1]}, "agreement": "The methods agree on the number of free carriers."}, "run_times": ["PBEsol relaxation of a doped cell in VASP, 12 runs (28 to 63 atoms): 60 to 432 s each on 8 vCPUs (AMD EPYC, Intel Xeon).", "r²SCAN relaxation of a doped cell in VASP, 5 runs (28 to 63 atoms): 693 to 5,695 s each on 32 vCPUs (AMD EPYC, Intel Xeon).", "r²SCAN relaxation of a doped cell in VASP, 4 runs (28 atoms): 1,440 to 2,348 s each on 16 vCPUs (Intel Xeon).", "r²SCAN bands of the doped cell in VASP (63 atoms): 1,982 s on 32 vCPUs (AMD EPYC).", "r²SCAN stress of the doped cell in VASP (63 atoms): 3,106 s on 32 vCPUs (Intel Xeon).", "r²SCAN stress of the undoped cell in VASP (63 atoms): 3,792 s on 32 vCPUs (AMD EPYC).", "r²SCAN bands of the undoped cell in VASP (63 atoms): 2,263 s on 32 vCPUs (AMD EPYC).", "TASK bands of the doped cell in VASP (63 atoms): 3,241 s on 32 vCPUs (AMD EPYC).", "TASK bands of the undoped cell in VASP (63 atoms): 4,301 s on 32 vCPUs (AMD EPYC).", "LAK bands of the doped cell in VASP (63 atoms): 1,593 s on 32 vCPUs (Intel Xeon).", "LAK bands of the undoped cell in VASP (63 atoms): 1,437 s on 32 vCPUs (Intel Xeon).", "HSE06 bands of the doped cell in VASP (63 atoms): 4,477 s on 32 vCPUs (Intel Xeon).", "HSE06 bands of the undoped cell in VASP (63 atoms): 5,249 s on 32 vCPUs (AMD EPYC)."]}